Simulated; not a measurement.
{"formula": "La2MgIn5", "space_group": "I4/mmm", "property": "orbital make-up of the electronic states", "method": {"name": "r²SCAN, with Löwdin's projections of the states", "program": "our DFT code", "known_error": "In our tests on 61 crystals, our DFT code and VASP agreed within 0.05 eV on a centre and 1 point on a share nine times in ten, but another choice of orbitals often changes a share by 10 to 60% of itself, and typically moves a centre by 0.1 eV, or by 0.3 for an early metal's d and 0.7 for a metal's p."}, "notes": ["Our DFT code projects the states on free atoms' orbitals, made orthogonal by Löwdin's method, and our own script averages over energy, so counts and shares are approximate.", "A shell's centre is the mean energy of the middle 80% of its filled states, over all its element's atoms, and its marks are the means around their 10% and 90% points. Its count includes its share of the bonds, so a formally empty shell has one too.", "Energies are from the Fermi level, and states are counted down to −12 eV, or −17 for La 5d, In 5s and In 5p. A shell may have gaps between its marks, so its centre is a mean and needn't be a level. Weight in a distant band can pull a mark far out, and the centre too.", "Densities of states are of both spins, and are converged to about 5%, except beside narrow peaks and in dips. Those at the Fermi level are averaged over about 0.1 eV, so beside a steep edge they take in its tail.", "The rest of the states lies in shells that aren't named, such as most elements' outer s, or in no orbital, as between the atoms. Most metals' empty p shells aren't projected on, so their neighbours' counts and shares take in part of that weight.", "The d shell of La is wide enough to take in part of the neighbours' states, so its weight in the filled states and at the Fermi level can be too high.", "The f shell of La is empty in the free atom, so its count is mixed in from other states, and its weight in the filled states and at the Fermi level depends much on the projection.", "These states are calculated without spin–orbit coupling, which would split In 5p."], "values": {"filled_shells": {"La 5d": {"electrons_per_atom": 2.6, "centre_eV": -1.88, "lower_mark_eV": -5.3, "upper_mark_eV": -0.4}, "La 4f": {"electrons_per_atom": 0.1, "centre_eV": -1.28, "lower_mark_eV": -3.9, "upper_mark_eV": -0.2}, "In 5s": {"electrons_per_atom": 1.2, "centre_eV": -5.2, "lower_mark_eV": -7.4, "upper_mark_eV": -2.6}, "In 5p": {"electrons_per_atom": 1.9, "centre_eV": -2.29, "lower_mark_eV": -6.1, "upper_mark_eV": -0.6}}, "states_at_the_fermi_level_per_eV_per_atom": 0.48, "mean_states_per_eV_per_atom_in_ranges_from_the_fermi_level": {"−1.5 to 0 eV": 0.66, "−0.3 to 0 eV": 0.4, "0 to 0.3 eV": 0.5, "0 to 1.5 eV": 0.54}, "shares_at_the_fermi_level_percent": {"La 5d": 40, "In 5p": 39, "In 5s": 9, "La 4f": 5, "the rest": 7}, "states_at_the_fermi_level_per_eV_per_atom_of_its_element": {"La 5d": 0.77, "La 4f": 0.1, "In 5s": 0.068, "In 5p": 0.3}}, "structure": {"cell": {"a": 6.75, "c": 9.428}, "sites": [["La", "4c", 0, 0.5, 0], ["Mg", "2a", 0, 0, 0], ["In", "2b", 0, 0, 0.5], ["In", "8f", 0.25, 0.25, 0.25]], "relaxed_in": "r²SCAN", "starting_structure": "a calculated one from the Alexandria database"}, "ground_state": {"method": "r²SCAN", "program": "our DFT code", "energy_above_hull_meV_per_atom": 24, "magnetic_order": "none"}, "notes_on_the_results": {"notes": ["Within 1.5 eV of the Fermi level the density of states, per eV and atom and averaged over about 0.1 eV, is highest (1.06) at −1.20 eV. It stays above half of that from −1.53 to −0.73 eV, which reaches beyond those 1.5 eV. Within 1.5 eV of the Fermi level it is lowest (0.40) at −0.10 eV."]}, "run_times": {"this_property": ["Our DFT code, r²SCAN single point with density of states (8 atoms, 8×8×8 k-mesh, 14×14×14 k-mesh for the density of states): 22 s on 16 vCPUs (AMD EPYC)."]}}